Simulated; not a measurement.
{"formula": "Y4Au3Si", "space_group": "Pmm2", "property": "Mössbauer parameters", "of": {"nucleus": "197Au"}, "method": {"name": "r²SCAN", "program": "dft", "known_error": "Those of linear gold(I) were 11 to 38% too small, and those of square-planar gold(III) up to 1.9 mm/s off, most of all where the measured one is near zero."}, "notes": ["Spin–orbit coupling is left out, which can move the gradients at and beside Au. In our tests it moved some heavy elements' by next to nothing, and Bi's in Bi₂Se₃ by over half.", "Where the asymmetry is near 1, the signs and Vzz's axis say little.", "The line was fitted to shifts from −1.47 to +2.45 mm/s, so one outside that range may be further off."], "values": {"sites": {"Au1": {"isomer_shift_mm_per_s": null, "quadrupole_splitting_mm_per_s": -2.5, "Vzz_1e21_V_per_m2": -21.0, "asymmetry": 0.88, "Vzz_axis": "along c (towards a neighbouring Y)"}, "Au2": {"isomer_shift_mm_per_s": null, "quadrupole_splitting_mm_per_s": -2.41, "Vzz_1e21_V_per_m2": -20.3, "asymmetry": 0.87, "Vzz_axis": "along c (towards a neighbouring Y)"}, "Au3": {"isomer_shift_mm_per_s": null, "quadrupole_splitting_mm_per_s": 2.37, "Vzz_1e21_V_per_m2": 22.0, "asymmetry": 0.3, "Vzz_axis": "along a"}}}, "structure": {"cell": {"a": 3.945, "b": 4.348, "c": 11.035}, "sites": [["Y", "1a", 0, 0, 0], ["Y", "1b", 0, 0.5, 0.2732], ["Y", "1c", 0.5, 0, 0.4949], ["Y", "1d", 0.5, 0.5, 0.7799], ["Au", "1a", 0, 0, 0.7278], ["Au", "1b", 0, 0.5, 0.5475], ["Au", "1c", 0.5, 0, 0.2158], ["Si", "1d", 0.5, 0.5, 0.0566]], "relaxed_in": "r²SCAN", "starting_structure": "a guess, made by putting other elements into a known structure and scaling its cell"}, "ground_state": {"method": "r²SCAN", "program": "dft", "energy_above_hull_meV_per_atom": 32, "magnetic_order": "none"}, "notes_on_the_results": {"notes": ["The parameters are for atoms at rest. Velocities are for the γ ray of 77.3 keV. The splitting has the sign of eQVzz, for the ground level's tabulated quadrupole moment Q of +547 mb (Stone, IAEA, INDC(NDS)-0833, 2021). A site's number counts its element's sites in the structure's order.", "At Au1 the isomer shift comes out as +6.58 mm/s.", "At Au2 the isomer shift comes out as +6.56 mm/s.", "At Au3 the isomer shift comes out as +6.47 mm/s.", "By Löwdin's projections in the DFT code, Au1's d orbitals hold 9.57 electrons, and dxy + dx²−y² − (dxz + dyz)/2 − dz² is +0.01, with z along the axis of Vzz; Au2's d orbitals hold 9.57 electrons, and dxy + dx²−y² − (dxz + dyz)/2 − dz² is +0.01, with z along the axis of Vzz; Au3's d orbitals hold 9.54 electrons, and dxy + dx²−y² − (dxz + dyz)/2 − dz² is −0.02, with z along the axis of Vzz. These counts move charge from anions to cations, so they compare only between sites with like neighbours, and to about 0.03 electron. A positive imbalance makes Vzz more positive, but uneven p orbitals, which aren't counted, often outweigh it.", "The isomer shift is against a source in Pt, from the density at the nucleus by a straight line that is fitted to the measured shifts of 12 sites. It misses those by nearly a fifth of their range, so the shift isn't given as a value."]}, "run_times": {"this_property": ["r²SCAN single point with electric field gradients (8 atoms, 2,100 k-points): 2.2 min on 4 vCPUs (Intel Xeon).", "r²SCAN single point with electric field gradients on a coarser k-mesh as a check (8 atoms, 1,080 k-points): 29 s on 4 vCPUs (AMD EPYC).", "r²SCAN single point (8 atoms, 432 k-points): 34 s on 4 vCPUs (AMD EPYC).", "Together these used 13 vCPU-minutes."]}}